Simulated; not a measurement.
{"formula": "ZrTaAu", "space_group": "P4/nmm", "property": "Bader charges", "method": {"name": "r²SCAN, with Bader's analysis of the density", "program": "our DFT code", "known_error": "In our tests on over 100 crystals, our DFT code's and VASP's mean charges of an element differed by 0.01 e in the median, and by about 0.3 e at most, in perchlorates, where our DFT code's match a calculation with all the electrons."}, "notes": ["A Bader charge is not an oxidation state: in a salt it's usually smaller, and in an alloy it also counts how the atoms share the space.", "Our own script averages the atoms' charges, and gives any maximum of the density on a bond between two like atoms of a non-metal or metalloid to those atoms.", "Electrons between the atoms, as in an electride, count as an atom's unless the density has a maximum there.", "The values leave out spin–orbit coupling."], "values": {"mean_charges_e": {"Zr": 1.4, "Ta": -0.37, "Au": -1.03}, "mean_basin_volumes_Å3": {"Zr": 14.6, "Ta": 21.1, "Au": 22.0}}, "structure": {"origin_choice": 2, "cell": {"a": 3.481, "c": 9.511}, "sites": [["Zr", "2c", 0.25, 0.25, 0.2388], ["Ta", "2c", 0.25, 0.25, 0.5745], ["Au", "2c", 0.25, 0.25, 0.9152]], "relaxed_in": "r²SCAN", "starting_structure": "a calculated one from the Alexandria database"}, "ground_state": {"method": "r²SCAN", "program": "our DFT code", "energy_above_hull_meV_per_atom": 57, "magnetic_order": "none"}, "run_times": {"this_property": ["Our DFT code, r²SCAN single point with Bader charges (6 atoms, 768 k-points): 19 s on 4 vCPUs (AMD EPYC)."]}}